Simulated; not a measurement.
{"formula": "Bi4Ti3O12", "space_group": "Pc", "property": "point defect", "of": {"defect": "Bi on Ti's site", "site": ["Ti", "2a", 0.8346, 0.252, 0.49]}, "method": {"name": "HSE06 supercell at one k-point, with the atoms held where r²SCAN left them after a search in PBEsol, and corrected for its size", "program": "VASP 6.6.1, with our DFT code for the band gap and the permittivities, and pydefect 0.10.1 for the correction", "known_error": "This sort of defect wasn't checked systematically, but donors' levels deeper than 0.1 eV were 0.3 eV from measured ones on average, and anion vacancies' 0.5 eV."}, "notes": ["Only the nearest neighbours are listed, so longer bonds may be left out.", "In such a compound of Bi and Ti, HSE06's gap may be too wide as well as too narrow, and the levels' depths err with it.", "The remaining notes are on the crystal's structure and ground state.", "With spin–orbit coupling a gap in r²SCAN is usually too narrow, so it needn't be nearer the real one than the gap without."], "caution": "The crystal's structure or ground state is in some doubt; see the notes after the results.", "values": {"host_band_gap_eV": 3.83, "stable_charges": [1, -1], "transition_levels": [{"charges": "+1/-1", "above_valence_band_eV": 1.71, "below_conduction_band_eV": 2.12}]}, "structure": {"cell": {"a": 16.789, "b": 5.41, "c": 5.464, "beta": 99.33}, "sites": [["Bi", "2a", 0, 0.227, 0], ["Bi", "2a", 0.154, 0.2712, 0.5815], ["Bi", "2a", 0.4459, 0.2464, 0.7437], ["Bi", "2a", 0.7114, 0.25, 0.8803], ["Ti", "2a", 0.3225, 0.2508, 0.2317], ["Ti", "2a", 0.5814, 0.2524, 0.3573], ["Ti", "2a", 0.8346, 0.252, 0.49], ["O", "2a", 0.0782, 0.4896, 0.8176], ["O", "2a", 0.0784, 0.01, 0.3177], ["O", "2a", 0.2183, 0.3041, 0.1861], ["O", "2a", 0.3347, 0.0352, 0.5378], ["O", "2a", 0.3584, 0.4838, 1.0006], ["O", "2a", 0.4656, 0.1856, 0.348], ["O", "2a", 0.5661, 0.4633, 0.6677], ["O", "2a", 0.6004, 0.0267, 0.1244], ["O", "2a", 0.6983, 0.3229, 0.4671], ["O", "2a", 0.8001, 0.0282, 0.2177], ["O", "2a", 0.8276, 0.4515, 0.8026], ["O", "2a", 0.9397, 0.191, 0.5527]], "relaxed_in": "r²SCAN", "starting_structure": "a calculated one from the Materials Project"}, "ground_state": {"method": "r²SCAN", "program": "our DFT code", "energy_above_hull_meV_per_atom": 0, "magnetic_order": "none"}, "notes_on_the_results": {"notes": ["Charges from +1 to −1 were calculated, in a supercell of 152 atoms whose images lie 10.9 Å apart. There, at one mean-value k-point, away from Γ, VASP relaxed 13 defect structures with PBEsol, and then, with r²SCAN, the best at each charge that the defect held. A relaxation stops, often at its first step in the second functional, once it is predicted to gain under 4 meV more in the first or 8 meV in the second, and that gain is counted. One that runs out of steps may have up to 50 meV left. The size correction (after Kumagai and Oba) uses a static permittivity of 51 to 102 by axis. Of three sites it is on the one that is lowest at a charge of +1, by 0.19 and 0.43 eV in PBEsol. Its other charges were started only there, and on another site its levels may differ.", "VASP then ran HSE06 on four of the defect's structures and on the perfect cell, with the atoms held. Those are the states that were stable in r²SCAN or might become so, and the hybrid hasn't tested any other charge. The valence-band top is the perfect cell's highest level, moved by r²SCAN's step from its k-point to the true top, and the gap of 3.8 eV is HSE06's by our DFT code. These values leave out spin–orbit coupling, which narrows the ground state's gap by 0.13 eV.", "As the Fermi level rises through the gap, the defect's charge goes from +1 to −1. (+1/−1) lies 1.71 eV above the valence-band top and 2.12 eV below the conduction-band bottom. It takes more than one electron at once (negative U), and there the charge 0 lies 0.18 eV higher.", "Counting from the valence-band top, the study from r²SCAN's energies, in the same gap, has (+1/−1) at 1.76 eV.", "At a charge of +1, it has 6 O at 2.02 to 2.20 Å, where Ti had 6 O at 1.77 to 2.30 Å. At a charge of −1, it has 6 O at 2.15 to 2.55 Å, where Ti had 6 O at 1.77 to 2.30 Å.", "The remaining notes are on the crystal's structure and ground state.", "The ground state's band edges weren't searched for again with spin–orbit coupling, so its gap with that may be too wide.", "Without spin–orbit coupling, a wide gap in r²SCAN of an oxide of Bi is typically within about 10% of the measured edge of absorption."]}, "run_times": {"this_property": ["Our DFT code, r²SCAN single point (38 atoms, 24 k-points): 41 s on 4 vCPUs (AMD EPYC).", "Our DFT code, HSE06 single point with band energies (38 atoms, 30 k-points, bands at 4 k-points): 5.2 min on 32 vCPUs (AMD EPYC).", "Our DFT code, r²SCAN single point with band energies (38 atoms, 50 k-points, bands at 4 k-points): 23 s on 16 vCPUs (AMD EPYC).", "Our DFT code, r²SCAN DFPT Γ-point phonons, permittivity and Born charges with their ground state (38 atoms, 40 k-points, further k-points of its own for the field's response): 6.8 min on 16 vCPUs (AMD EPYC).", "Our DFT code, r²SCAN DFPT Γ-point phonons with their ground state (38 atoms, 120 k-points): 25 min on 16 vCPUs (AMD EPYC).", "pydefect, finite-size charge corrections, 21 runs: 2 to 6 s each on 4 vCPUs, summing to 69 s.", "Its runs, timed or not, include those on the perfect crystal, and the semilocal search for the defect's structures."]}}